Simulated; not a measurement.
{"formula": "K2LiAlH6", "space_group": "R-3m", "property": "point defect", "of": {"defect": "interstitial Al"}, "method": {"name": "r²SCAN supercell at one k-point, searched from several starting structures in PBEsol, corrected for its size, and set against HSE06's band edges", "program": "VASP 6.6.1, with our DFT code for the band edges and the permittivity, and pydefect 0.10.1 for the correction"}, "notes": ["Charges from +3 to −1 were calculated, in a supercell of 60 atoms whose images lie 9.6 Å apart. There, at one mean-value k-point, away from Γ, VASP relaxed 43 defect structures with PBEsol, and then, with r²SCAN, the best at each charge that the defect held. A relaxation stops, often at its first step in the second functional, once it is predicted to gain under 4 meV more in the first or 8 meV in the second, and that gain is counted. One that runs out of steps may have up to 50 meV left. The size correction (after Kumagai and Oba) uses a static permittivity of 7.5 to 8.3 by axis.", "The remaining notes are on the crystal's structure and ground state.", "The gap in r²SCAN is typically 20 to 30% too narrow, by our tests."], "caution": "Some of these results are doubtful; see the notes after them.", "structure": {"cell": {"a": 5.564, "c": 27.142}, "sites": [["K", "6c", 0, 0, 0.127], ["K", "6c", 0, 0, 0.2863], ["Li", "6c", 0, 0, 0.4075], ["Al", "3a", 0, 0, 0], ["Al", "3b", 0, 0, 0.5], ["H", "18h", 0.1445, 0.8555, 0.4608], ["H", "18h", 0.1512, 0.8488, 0.0372]], "relaxed_in": "r²SCAN", "starting_structure": "a calculated one from the Materials Project"}, "values": {"host_band_gap_eV": 3.69, "stable_charges": null, "transition_levels": [{"charges": "+3/+1", "above_valence_band_eV": 2.29, "below_conduction_band_eV": 1.4}, {"charges": "+1/0", "above_valence_band_eV": null, "below_conduction_band_eV": null}, {"charges": "0/-1", "above_valence_band_eV": null, "below_conduction_band_eV": null}], "formation_energy_with_fermi_level_at_valence_band_top_eV": {"+3": -2.84, "+2": -0.45, "+1": 1.74, "0": null, "-1": 8.14}, "formation_energy_with_fermi_level_in_mid_gap_eV": 2.7, "growth_for_these_energies": {"chemical_potentials_from_elements_at_0_K_eV": {"Al": 0.0}, "in_equilibrium_with": ["solid LiH from the Materials Project", "solid K₂Al₃ (structure by analogy)", "solid KH from the Materials Project"]}, "unpaired_electrons": {"+3": 0, "+1": 0, "0": null, "-1": 0}, "capture_of_a_carrier": {"charge_before": 1, "captures": "hole", "zero_phonon_line_eV": 2.18, "relaxation_energy_eV": 1.1, "mean_phonon_energy_meV": 117, "huang_rhys_factor": null, "classical_barrier_to_nonradiative_capture_eV": 0.26, "emission_peak_if_radiative_eV": 1.08, "emission_width_at_300_K_eV": 0.86}}, "ground_state": {"method": "r²SCAN", "program": "our DFT code", "energy_above_hull_meV_per_atom": 0, "magnetic_order": "none"}, "notes_on_the_results": {"notes": ["Aligned by the mean electrostatic potential, HSE06's valence-band top lies 0.38 eV below r²SCAN's, and its conduction-band bottom 0.06 eV above r²SCAN's, whose gap is 3.25 eV with the supercell's settings. Unless it is said below, a deep level stays put while those edges move, so its depth changes by that edge's shift.", "The level (+3/+1) takes more than one electron at once (negative U), and there the charge +2 lies 0.11 eV higher.", "At a charge of +3, it has 6 H at 1.70 to 1.87 Å, and one Li atom has moved 3.5 Å away from it. At a charge of +1, it has 5 H at 1.83 to 2.18 Å, and one Li atom has moved 3.3 Å away from it. At a charge of 0, with one unpaired electron and 59% of the atoms' spin on one Al and two K, it has 3 H at 1.68 to 1.80 Å, and 2 H atoms have moved 1.2 to 1.4 Å away from it. At a charge of −1, it has 2 H at 1.72 Å, and one H atom has moved 2.0 Å off its site.", "By these energies the crystal can't form from H₂ at 1000 K and 1 bar (−0.71 eV for H), so the growth that needs the least of that gas is taken, whether or not it is the best.", "At a charge of +1 the defect can capture a hole from the valence-band top, which frees 2.18 eV. The atoms then move, and give 1.10 eV to phonons, so the emission peaks at 1.08 eV. Of that relaxation, 0.39 eV is the correction for the cell's size, mostly for the ions' polarisation beyond it. The motion and its forces are only those within the cell. By the forces that set off that motion, the phonons' mean energy is 117 meV, and so the Huang–Rhys factor is 9.4. That makes the band 0.85 eV wide at half its height in the cold, and 0.86 eV at 300 K. The two states' parabolas cross 0.26 eV up, which is the classical barrier to capture without light. Any error in HSE06's gap passes into these energies. This capture is at the level (+2/+1), 2.18 eV above the valence-band top and 1.51 eV below the conduction-band bottom. That isn't among the levels above, since the state at a charge of +2 misses being stable by 0.11 eV where it comes nearest. In that state, with one unpaired electron and 31% of the atoms' spin on one Al, it has 6 H at 1.81 to 1.90 Å, and one Li atom has moved 3.5 Å away from it. Stiff modes rule the phonons' mean energy, and far softer ones may rule the atoms' motion, so that Huang–Rhys factor can't be trusted. In our tests in GaN, this method's emission peaks were 0.15 to 0.9 eV too low.", "At a charge of −1, besides the usual starting structures, one of the structures began with this Al in the void that the usual ones gave it at a charge of +1, and one in another void that was used for the positive charges. No such starting structure gave a lower state that holds its charge. At charges of +3, +1 and −1, 20 of the structures began with this Al exchanged with a nearby K or Li. Low-lying results were relaxed at neighbouring charges too. At least one of those runs didn't settle, or rearranged the whole cell, and is left out. The promising ones were relaxed with r²SCAN too, and were to count only where they lay over 0.05 eV below the best other structure. In VASP's runs with r²SCAN, those led to a lower structure than the rest of the search did, by 2.14 eV at +3, 1.01 eV at +2 and 0.10 eV at +1. At +3, +2 and +1 this Al has taken the place of one Li, and lies 0.03 to 0.31 Å from that site. So the defect is there really Al on Li's site, with an interstitial Li 2.96 to 3.45 Å away. At +3 that Li has 3 H at 1.73 to 1.77 Å. No barrier between the forms was calculated, so a higher one may persist, with other levels. Not every stable charge has that form, and a level between two forms holds only in equilibrium, since the atoms have to change places. The distortions that might trap a carrier at +3 were sought only on the Al and the atoms nearest it, which needn't include the displaced Li. Once this Al has the site of one K or Li, and that atom lies about 3.5 to 3.8 Å away or more, the two are taken as separate defects, and aren't counted here. Those may together cost less.", "Where this defect's charge is +3, an atom has left its site, or a carrier lies some way off, so the defect has no clear centre. The size correction's point charge is then put at whichever of several places, among the defect's parts, makes the correction largest. One point charge describes so extended a defect only roughly, so that energy and its levels are less sure.", "With the Fermi level near enough to the valence-band top its energy is below zero, so it would form until it had pushed the Fermi level back.", "The size correction reaches 2.8 eV, so the energy at a charge of +3 is less sure. Each charge's spin was chosen at a k-point that splits degenerate levels, and in PBEsol unless another came close there, so a higher one may be the true one. Only its likeliest places were calculated, so a lower one may have been missed. Only the nearest neighbours are listed, so longer bonds may be left out. HSE06 often makes so wide a gap too narrow, by a few tenths of an eV or, in the widest, by over 2 eV, so levels may lie further from one edge or both than is given, and one just inside the true gap may be missed. The edges' error also passes into the formation energies of charged states, and of those with a shallow or localised carrier.", "At some charges this defect may be lower with a carrier that traps itself beside it, since such a trap wasn't sought at every charge. So the values that this is likeliest to change aren't given, and the others are for the structures that were found."], "on_the_method": {"known_error": "This sort of defect wasn't checked systematically, but donors' levels deeper than 0.1 eV were 0.4 eV from measured ones on average, and anion vacancies' 0.6 eV; formation energies were 0.5 eV off for Schottky and Frenkel pairs, nearly all in halides, and a like calculation of neutral oxygen vacancies was 0.8 eV off."}}, "run_times": {"this_property": ["Our DFT code, r²SCAN single point (20 atoms, 32 k-points): 5 s on 4 vCPUs (AMD EPYC).", "Our DFT code, HSE06 single point with band energies (20 atoms, 25 k-points, bands at 1 k-point): 47 s on 16 vCPUs (AMD EPYC).", "Our DFT code, r²SCAN single point with band energies (20 atoms, 108 k-points, bands at 4 k-points): 7 s on 4 vCPUs (AMD EPYC).", "Our DFT code, r²SCAN DFPT Γ-point phonons, permittivity and Born charges with their ground state (20 atoms, 32 k-points, further k-points of its own for the field's response): 18 s on 16 vCPUs (AMD EPYC).", "pydefect, finite-size charge corrections, 49 runs: 2 to 4 s each on 4 vCPUs, summing to 2.2 min.", "Its runs, timed or not, include those on the perfect crystal, and any on an element, but not those behind its hull of competing phases."]}}